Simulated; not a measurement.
{"formula": "Sc2CS", "space_group": "P6_3/mmc", "property": "plasma frequency and Fermi velocity", "method": {"name": "r²SCAN", "program": "The DFT code and BoltzTraP2 26.3.1", "known_error": "In our tests on 28 metals, its plasma frequencies missed the measured ones by 13% in the median and were mostly too high, most of all in the magnets Fe and FeSn, at 1.7 and 2.6 times the measured."}, "caution": "Some of these results are doubtful; see the notes after them.", "values": {"plasma_frequency_eV": null, "rms_fermi_velocity_1e5_m_per_s": null, "resistivity_times_mean_free_path_1e-16_ohm_m2": null}, "structure": {"cell": {"a": 3.448, "c": 11.925}, "sites": [["Sc", "4f", "1/3", "2/3", 0.6024], ["C", "2a", 0, 0, 0], ["S", "2c", "1/3", "2/3", 0.25]], "relaxed_in": "r²SCAN", "starting_structure": "a calculated one from the Open Quantum Materials Database"}, "ground_state": {"method": "r²SCAN", "program": "dft", "energy_above_hull_meV_per_atom": 7, "magnetic_order": "none"}, "notes_on_the_results": {"notes": ["BoltzTraP2 interpolated the bands from 840 irreducible k-points. The sums over the Fermi surface are at 300 K, without spin–orbit coupling. The plasma frequency is Drude's, unscreened. All electrons are taken to have one mean free path λ, which isn't calculated. Correlations that make electrons heavier are left out. The figures below failed a check, so they are only a guide, and aren't given as values.", "The plasma frequency is 0.34 eV in the ab plane and 0.26 along c, with a root mean square of 0.32. The root-mean-square velocity is 2.23 × 10⁵ m/s. On their own k-mesh, these sums have 0.012 states per eV and atom at the Fermi level.", "The resistivity times λ is 1100 × 10⁻¹⁶ Ω m² in the ab plane and 1500 along c, with a harmonic mean of 1200. A product of over 999 isn't given as a value, since it is only rough, and the k-mesh's noise can make it far too low.", "With under 0.02 states per eV and atom at the Fermi level the sums are unsure, since the k-meshes may miss or misjudge such small pockets of carriers. The valence and conduction bands overlap by next to nothing, if at all, so the number of carriers depends strongly on the temperature.", "The remaining notes are on the crystal's structure and ground state.", "The crystal lies 7 meV per atom above another structure of this formula, one from Alexandria in space group R-3m.", "The ground state's bands, in r²SCAN, touch or overlap only slightly, and that functional can close a real gap."]}, "run_times": {"this_property": ["r²SCAN single point with band energies, 2 runs (8 atoms, 576 k-points): 12 s (bands at 72 k-points) and 14 s (bands at 160 k-points) on 4 vCPUs (AMD EPYC).", "r²SCAN single point with band energies, 5 runs (8 atoms, 576 k-points): from 8 s (bands at 320 k-points) to 10 s (bands at 840 k-points) on 16 vCPUs (AMD EPYC), summing to 46 s.", "BoltzTraP2, band interpolation and Boltzmann transport, 4 runs (8 atoms, 4 bands): from 2 s (160 irreducible k-points) to 8 s (840 irreducible k-points) on 4 vCPUs (AMD EPYC), summing to 17 s.", "Together these used 15 vCPU-minutes."]}}